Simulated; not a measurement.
{"formula": "Hf9W4Co", "space_group": "P6_3/mmc", "property": "electric field gradients and quadrupole couplings", "method": {"name": "r²SCAN", "program": "dft", "known_error": "In our tests on 74 crystals, 83 quadrupole couplings of various elements lay typically 10% from the measured ones, and within 25% four times in five, though small ones can be far off."}, "notes": ["The gradients are for atoms at rest. Vzz is the tensor's principal value of largest size. A coupling is the size of eQVzz/h, for the isotope's tabulated quadrupole moment Q (Stone, IAEA, INDC(NDS)-0833, 2021). A site's number counts its element's sites in the structure's order.", "Spin–orbit coupling is left out, which can move the gradients at and beside Hf and W. In our tests it moved some heavy elements' by next to nothing, and Bi's in Bi₂Se₃ by over half.", "We haven't compared a gradient at W1 and W2 with measurement, so the known error doesn't cover it.", "The remaining notes are on the crystal's structure and ground state.", "r²SCAN puts the magnetic metals Cr, Fe and Co too low in energy beside many of their compounds, so one that has been made can seem unstable, most of all where that element is among its competing phases."], "structure": {"cell": {"a": 8.683, "c": 8.411}, "sites": [["Hf", "6h", 0.5419, 0.0838, 0.25], ["Hf", "12k", 0.2013, 0.4026, 0.0605], ["W", "2a", 0, 0, 0], ["W", "6h", 0.8886, 0.7772, 0.25], ["Co", "2c", "1/3", "2/3", 0.25]], "relaxed_in": "r²SCAN", "starting_structure": "a calculated one from the Materials Project"}, "values": {"sites": {"Hf1": {"Vzz_1e21_V_per_m2": -26.8, "asymmetry": 0.46, "isotope": "177Hf", "quadrupole_coupling_size_MHz": 2186, "highest_NQR_line_MHz": 458}, "Hf2": {"Vzz_1e21_V_per_m2": -14.8, "asymmetry": 0.26, "isotope": "177Hf", "quadrupole_coupling_size_MHz": 1203, "highest_NQR_line_MHz": 256}, "W1": {"Vzz_1e21_V_per_m2": 13.6, "asymmetry": 0.0}, "W2": {"Vzz_1e21_V_per_m2": 7.15, "asymmetry": 0.53}, "Co": {"Vzz_1e21_V_per_m2": 9.59, "asymmetry": 0.0, "Vzz_axis": "along c", "isotope": "59Co", "quadrupole_coupling_size_MHz": 97.4, "highest_NQR_line_MHz": 20.9}}}, "ground_state": {"method": "r²SCAN", "program": "dft", "energy_above_hull_meV_per_atom": 16, "magnetic_order": "none"}, "notes_on_the_results": {"notes": ["By Löwdin's projections, Co's d orbitals hold 7.92 electrons, and dxy + dx²−y² − (dxz + dyz)/2 − dz² is +0.01, with z along the axis of Vzz. These counts move charge from anions to cations, so they compare only between sites with like neighbours, and to about 0.03 electron. A positive imbalance makes Vzz more positive, but uneven p orbitals, which aren't counted, often outweigh it.", "At Hf1, Hf2, W1 and W2, a coarser mesh of k-points may change the gradient by up to a quarter, or by 0.04 × 10²¹ V/m² where it is small."]}, "run_times": {"this_property": ["r²SCAN single point with electric field gradients, 2 runs (28 atoms): 28 s (5×5×5 k-mesh) and 50 s (6×6×6 k-mesh) on 16 vCPUs (AMD EPYC).", "r²SCAN single point (28 atoms, 6×6×6 k-mesh): 55 s on 16 vCPUs (AMD EPYC).", "Together these used 35 vCPU-minutes."]}}